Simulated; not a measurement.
{"formula": "Li10N3Br", "space_group": "P-6m2", "property": "surface energy and band edges", "of": {"face": "(2 0 -2 1)", "terminations": ["Li2Br, with 3 Li at 0.38 Å beneath it as cut", "3 Li, with Li at 0.29 Å beneath it as cut"]}, "method": {"name": "r²SCAN on a slab", "program": "dft"}, "notes": ["The cut breaks 10.9 Li–N (1.92 to 2.06 Å) and 4.1 Li–Br (2.88 Å) bonds per nm², besides 6.8 Li–Br (3.42 Å) contacts, for the two new faces together.", "The slab's two sides differ, so its energy and stress are their means, and any pair of numbers is in the order of the terminations.", "The slab is bare and stoichiometric. A learned potential (PET-OMat) chose its cut.", "The remaining notes are on the crystal's structure and ground state.", "The gap in r²SCAN is typically 20 to 30% too narrow, by our tests."], "caution": "Some of these results are doubtful; see the notes after them.", "structure": {"cell": {"a": 7.363, "c": 3.846}, "sites": [["Li", "1a", 0, 0, 0], ["Li", "3j", 0.1653, 0.8347, 0], ["Li", "3j", 0.5547, 0.4453, 0], ["Li", "3k", 0.8415, 0.1585, 0.5], ["N", "3j", 0.8419, 0.1581, 0], ["Br", "1d", "1/3", "2/3", 0.5]], "relaxed_in": "r²SCAN", "starting_structure": "a calculated one from the Materials Project", "slab": {"atoms": 112, "thickness_A": 19.6, "surface_cell": {"a": 7.36, "b": 10.65, "gamma": 69.8}}}, "values": {"mean_surface_energy_J_per_m2": null, "ionisation_energy_eV": null, "electron_affinity_eV": null}, "ground_state": {"method": "r²SCAN", "program": "dft", "energy_above_hull_meV_per_atom": 0, "magnetic_order": "none"}, "notes_on_the_results": {"notes": ["Those differ slightly, which adds to the error of any difference between the runs, and can by itself fail a check.", "As cut, the slab has an electric field inside, from a polar cut or from charge that passes between its sides, and it wasn't relaxed. Another termination of this face needn't have one. Such a field tilts a slab's levels, and makes its energy depend on its thickness. So its figures are unreliable, and none is given as a value."], "on_the_method": {"known_error": "None applies, since it gives no value."}}, "run_times": {"this_property": ["The learned potential PET-OMat, first guess at the structure, which DFT may not use (14 atoms): 9 s on 4 vCPUs (Intel Xeon).", "The learned potential PET-OMat, screening and relaxations of candidate slabs, 6 runs (at most 128 atoms): from 87 s (1 face) to 6.9 min (10 faces) on 16 vCPUs, summing to 17 min.", "r²SCAN single point (42 atoms, 18 k-points, cell with vacuum): 95 s on 4 vCPUs (Intel Xeon).", "r²SCAN single point (42 atoms, 120 k-points, cell with vacuum): 66 s on 16 vCPUs (AMD EPYC).", "r²SCAN single point, 8 runs: from 6 s (14 atoms, 63 k-points) to 25 s (28 atoms, 48 k-points) on 4 vCPUs (Intel Xeon), summing to 1.9 min.", "r²SCAN single point, 26 runs: from 7 s (14 atoms, 1,088 k-points) to 4.5 min (168 atoms, 35 k-points, cell with vacuum) on 16 vCPUs, summing to 27 min.", "r²SCAN single point with band energies (14 atoms, 54 k-points, bands at 1 k-point): 6 s on 4 vCPUs (Intel Xeon).", "HSE06 single point (14 atoms, 54 k-points): 8 s on 16 vCPUs (AMD EPYC).", "Together these used 12 vCPU-hours.", "These runs were for 10 cuts of its faces together."]}}